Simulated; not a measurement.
{"formula": "Rb4AuH2F", "space_group": "P2/m", "property": "Bader charges", "method": {"name": "r²SCAN+rVV10, with Bader's analysis of the density", "program": "our DFT code", "known_error": "In our tests on over 100 crystals, our DFT code's and VASP's mean charges of an element differed by 0.01 e in the median, and by about 0.3 e at most, in perchlorates, where our DFT code's match a calculation with all the electrons."}, "notes": ["A Bader charge is not an oxidation state: in a salt it's usually smaller, and in an alloy it also counts how the atoms share the space.", "Our own script averages the atoms' charges, and gives any maximum of the density on a bond between two like atoms of a non-metal or metalloid to those atoms.", "The values leave out spin–orbit coupling.", "The remaining notes are on the crystal's structure and ground state.", "In our tests on compounds of Rh, Ir, Pd, Pt or Au with oxygen or a halogen, the gap in r²SCAN+rVV10 was typically 30 to 50% narrower than HSE06's, which may itself be too wide."], "structure": {"cell": {"a": 7.44, "b": 4.278, "c": 7.628, "beta": 109.66}, "sites": [["Rb", "2m", 0.2551, 0, 0.7297], ["Rb", "2n", 0.2627, 0.5, 0.2968], ["Au", "1a", 0, 0, 0], ["H", "1e", 0.5, 0.5, 0], ["H", "1g", 0.5, 0, 0.5], ["F", "1f", 0, 0.5, 0.5]], "relaxed_in": "r²SCAN+rVV10", "starting_structure": "a calculated one from the Alexandria database"}, "values": {"mean_charges_e": {"Rb": 0.8, "Au": -0.78, "H": -0.76, "F": -0.89}, "mean_basin_volumes_Å3": {"Rb": 29.8, "Au": 44.7, "H": 21.8, "F": 21.3}}, "ground_state": {"method": "r²SCAN+rVV10", "program": "our DFT code", "energy_above_hull_meV_per_atom": 86, "magnetic_order": "none"}, "run_times": {"this_property": ["Our DFT code, r²SCAN+rVV10 single point with Bader charges (8 atoms, 168 k-points): 20 s on 4 vCPUs (Intel Xeon)."]}}